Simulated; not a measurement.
{"formula": "Tm2ZnS4", "space_group": "Pnma", "property": "orbital make-up of the electronic states", "method": {"name": "r²SCAN, with Löwdin's projections of the states", "program": "our DFT code", "known_error": "In our tests on 61 crystals, our DFT code and VASP agreed within 0.05 eV on a centre and 1 point on a share nine times in ten, but another choice of orbitals often changes a share by 10 to 60% of itself, and typically moves a centre by 0.1 eV, or by 0.3 for an early metal's d and 0.7 for a metal's p."}, "notes": ["Our DFT code projects the states on free atoms' orbitals, made orthogonal by Löwdin's method, and our own script averages over energy, so counts and shares are approximate.", "A shell's centre is the mean energy of the middle 80% of its filled states, over all its element's atoms, and its marks are the means around their 10% and 90% points. Its count includes its share of the bonds, so a formally empty shell has one too.", "In our tests against measurement (in arXiv:1505.05245 and arXiv:2007.11150), r²SCAN put the d states of Zn and Cd 1.6 to 3.2 eV too high.", "Energies are from the valence-band top, and states are counted down to −17 eV. A shell may have gaps between its marks, so its centre is a mean and needn't be a level. Weight in a distant band can pull a mark far out, and the centre too.", "The shares of the highest filled and the lowest empty state are means over any states that are degenerate with them. Those within 0.3 eV can differ, since a flatter band nearby can outweigh that state.", "The rest of the states lies in shells that aren't named, such as most elements' outer s, or in no orbital, as between the atoms. Most metals' empty p shells aren't projected on, so their neighbours' counts and shares take in part of that weight.", "The d shell of Tm is wide enough to take in part of the neighbours' states, so its weight in the filled states can be too high.", "The remaining notes are on the crystal's structure and ground state.", "Tm is calculated as trivalent, with its 4f electrons held in the core, so their moment and levels are left out. Its PAW file is pslibrary's, regenerated with an added f projector that was set by agreement with VASP.", "Tm's empty 4f level may really lie below the conduction band, and narrow the gap.", "The gap in r²SCAN is usually too narrow, unless a real 4f level lies inside it."], "caution": "The crystal's structure or ground state is in some doubt; see the notes after the results.", "values": {"filled_shells": {"Tm 5d": {"electrons_per_atom": 1.7, "centre_eV": null, "lower_mark_eV": null, "upper_mark_eV": -1.1}, "Zn 3d": {"electrons_per_atom": 10.0, "centre_eV": -5.98, "lower_mark_eV": -6.1, "upper_mark_eV": -5.4}, "S 3p": {"electrons_per_atom": 4.9, "centre_eV": -1.93, "lower_mark_eV": -3.8, "upper_mark_eV": -0.6}}, "shares_within_0.3_eV_of_the_valence_band_top_percent": {"S 3p": 93, "Tm 5d": 3, "Zn 3d": 2, "the rest": 2}, "shares_within_0.3_eV_of_the_conduction_band_bottom_percent": {"Tm 5d": 73, "S 3p": 6, "the rest": 21}, "shares_of_the_highest_filled_state_percent": {"S 3p": 96, "Zn 3d": 2, "Tm 5d": 1, "the rest": 1}, "shares_of_the_lowest_empty_state_percent": {"Tm 5d": 77, "S 3p": 6, "the rest": 17}}, "structure": {"cell": {"a": 13.311, "b": 7.748, "c": 6.253}, "sites": [["Tm", "4a", 0, 0, 0], ["Tm", "4c", 0.2345, 0.25, 0.4962], ["Zn", "4c", 0.4084, 0.25, 0.912], ["S", "4c", 0.0707, 0.25, 0.7442], ["S", "4c", 0.4099, 0.25, 0.2761], ["S", "8d", 0.1681, 0.5121, 0.2436]], "relaxed_in": "r²SCAN", "starting_structure": "a measured one from the Crystallography Open Database"}, "ground_state": {"method": "r²SCAN", "program": "our DFT code", "energy_above_hull_meV_per_atom": 10, "magnetic_order_without_4f_moments": "none"}, "notes_on_the_results": {"notes": ["Part of Tm 5d lies far down, among the s bands, which pull its lower mark down to −11.8 eV, and can pull its centre too, which comes out at −3.64 eV, so neither is given as a value.", "The remaining notes are on the crystal's structure and ground state.", "Learned potentials relaxed some other structures of this formula and put them higher, and DFT didn't calculate them, so one may still be lower."]}, "run_times": {"this_property": ["Our DFT code, r²SCAN single point with density of states (28 atoms, 48 k-points, 315-point k-mesh for the density of states): 64 s on 16 vCPUs (AMD EPYC)."]}}